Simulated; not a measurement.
{"formula": "Sc7Pd2TeSe", "space_group": "Imm2", "property": "orbital make-up of the electronic states", "method": {"name": "r²SCAN, with Löwdin's projections of the states", "program": "our DFT code", "known_error": "In our tests on 61 crystals, our DFT code and VASP agreed within 0.05 eV on a centre and 1 point on a share nine times in ten, but another choice of orbitals often changes a share by 10 to 60% of itself, and typically moves a centre by 0.1 eV, or by 0.3 for an early metal's d and 0.7 for a metal's p."}, "notes": ["Our DFT code projects the states on free atoms' orbitals, made orthogonal by Löwdin's method, and our own script averages over energy, so counts and shares are approximate.", "A shell's centre is the mean energy of the middle 80% of its filled states, over all its element's atoms, and its marks are the means around their 10% and 90% points. Its count includes its share of the bonds, so a formally empty shell has one too.", "Energies are from the Fermi level, and states are counted down to −12 eV, or −17 for Sc 3d, Te 5s, Te 5p and Se 4p. A shell may have gaps between its marks, so its centre is a mean and needn't be a level. Weight in a distant band can pull a mark far out, and the centre too.", "Densities of states are of both spins, and are converged to about 5%, except beside narrow peaks and in dips. Those at the Fermi level are averaged over about 0.1 eV, so beside a steep edge they take in its tail.", "The rest of the states lies in shells that aren't named, such as most elements' outer s, or in no orbital, as between the atoms. Most metals' empty p shells aren't projected on, so their neighbours' counts and shares take in part of that weight.", "The d shell of Sc is wide enough to take in part of the neighbours' states, so its weight in the filled states and at the Fermi level can be too high.", "These states are calculated without spin–orbit coupling, which would split Se 4p and Te 5p."], "structure": {"cell": {"a": 3.725, "b": 14.339, "c": 8.903}, "sites": [["Sc", "2a", 0, 0, 0], ["Sc", "4d", 0, 0.1227, 0.3944], ["Sc", "4d", 0, 0.3214, 0.6139], ["Sc", "4d", 0, 0.3542, 0.254], ["Pd", "4d", 0, 0.2407, 0.9259], ["Te", "2a", 0, 0, 0.654], ["Se", "2b", 0, 0.5, 0.7478]], "relaxed_in": "r²SCAN", "starting_structure": "a calculated one, made by putting other elements into a structure from the Materials Project or the Crystallography Open Database and relaxing it with the learned potential PET-OMat"}, "values": {"filled_shells": {"Sc 3d": {"electrons_per_atom": 1.8, "centre_eV": -1.68, "lower_mark_eV": -4.8, "upper_mark_eV": -0.2}, "Pd 4d": {"electrons_per_atom": 9.2, "centre_eV": -3.88, "lower_mark_eV": -4.4, "upper_mark_eV": -3.5}, "Te 5s": {"electrons_per_atom": 1.7, "centre_eV": -12.59, "lower_mark_eV": -13.0, "upper_mark_eV": -10.7}, "Te 5p": {"electrons_per_atom": 4.6, "centre_eV": -4.29, "lower_mark_eV": -5.6, "upper_mark_eV": -2.3}, "Se 4p": {"electrons_per_atom": 4.7, "centre_eV": -4.98, "lower_mark_eV": -6.0, "upper_mark_eV": -3.3}}, "states_at_the_fermi_level_per_eV_per_atom": 0.84, "mean_states_per_eV_per_atom_in_ranges_from_the_fermi_level": {"−1.5 to 0 eV": 0.7, "−0.3 to 0 eV": 0.76, "0 to 0.3 eV": 0.85, "0 to 1.5 eV": 1.02}, "shares_at_the_fermi_level_percent": {"Sc 3d": 82, "Pd 4d": 2, "the rest": 14}, "states_at_the_fermi_level_per_eV_per_atom_of_its_element": {"Sc 3d": 1.08, "Pd 4d": 0.11, "Te 5s": 0.011, "Te 5p": 0.033, "Se 4p": 0.042}}, "ground_state": {"method": "r²SCAN", "program": "our DFT code", "energy_above_hull_meV_per_atom": 25, "magnetic_order": "none"}, "notes_on_the_results": {"notes": ["Within 1.5 eV of the Fermi level the density of states, per eV and atom and averaged over about 0.1 eV, is highest (1.27) at +0.85 eV. Within 1.5 eV of the Fermi level it is lowest (0.35) at the lower end of that range."]}, "run_times": {"this_property": ["Our DFT code, r²SCAN single point with density of states (11 atoms, 10×10×10 k-mesh, 19×19×19 k-mesh for the density of states): 3.7 min on 16 vCPUs (AMD EPYC)."]}}